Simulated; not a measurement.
{"formula": "MgZrPd2Sb2", "space_group": "I-42d", "property": "Bader charges", "method": {"name": "r²SCAN, with Bader's analysis of the density", "program": "our DFT code", "known_error": "In our tests on over 100 crystals, our DFT code's and VASP's mean charges of an element differed by 0.01 e in the median, and by about 0.3 e at most, in perchlorates, where our DFT code's match a calculation with all the electrons."}, "notes": ["A Bader charge is not an oxidation state: in a salt it's usually smaller, and in an alloy it also counts how the atoms share the space.", "Our own script averages the atoms' charges, and gives any maximum of the density on a bond between two like atoms of a non-metal or metalloid to those atoms.", "The values leave out spin–orbit coupling."], "caution": "The crystal's structure or ground state is in some doubt; see the notes after the results.", "values": {"mean_charges_e": {"Mg": 1.63, "Zr": 1.69, "Pd": -1.2, "Sb": -0.46}, "mean_basin_volumes_Å3": {"Mg": 6.4, "Zr": 15.2, "Pd": 23.5, "Sb": 29.4}}, "structure": {"cell": {"a": 6.329, "c": 12.722}, "sites": [["Mg", "4a", 0, 0, 0], ["Zr", "4b", 0, 0, 0.5], ["Pd", "8d", 0.2576, 0.25, 0.125], ["Sb", "8c", 0, 0, 0.2469]], "relaxed_in": "r²SCAN", "starting_structure": "a calculated one from the Open Quantum Materials Database"}, "ground_state": {"method": "r²SCAN", "program": "our DFT code", "energy_above_hull_meV_per_atom": 0, "magnetic_order": "none"}, "notes_on_the_results": {"notes": ["The remaining notes are on the crystal's structure and ground state.", "Without spin–orbit coupling, a narrow gap in r²SCAN of a compound of Sb, Te, Hg or Tl can be too wide as well as too narrow."]}, "run_times": {"this_property": ["Our DFT code, r²SCAN single point with Bader charges (12 atoms, 147 k-points): 27 s on 4 vCPUs (AMD EPYC)."]}}